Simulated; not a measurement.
{"title": "Selective deposition: the packing of a layer of SiMe₃Cl [chlorotrimethylsilane] on bare TiN(100)", "series": [{"series": "Selective deposition: a layer of SiMe₃Cl [chlorotrimethylsilane] on each surface", "what_changes": "the surface"}, {"series": "Selective deposition: a layer of each inhibitor on bare TiN(100)", "what_changes": "the inhibitor"}], "layer": "a layer of SiC₃H₉ and Cl from SiMe₃Cl, held by Si–Ti bonds", "equation": "SiMe₃Cl → SiC₃H₉* + Cl*", "notation": "A star marks what is bound to the surface. The bonds to the face that are named or listed are only those of each molecule's largest fragment.", "method": {"slab": "The slab was cut from the bulk crystal, with 4 atomic layers. The lowest 2 are held at the bulk's places. Its pattern was then repeated in a wider cell. For this record DFT relaxed all but the 80 held atoms of the slab's 160 (Ti₈₀N₈₀), in a periodic cell of 13.36 by 13.36 Å at 90° (1.78 nm²) that is 22.5 Å high.", "dft": "Plane-wave PAW DFT, with a cutoff of 510 eV (around which the plane waves fade out), a 2×2 mesh of k-points shifted from Γ by 0.5 and 0.5 of a step, Gaussian smearing of 0.2 eV and a dipole correction. Each gas is one molecule in a box, at the same cutoff. Structures were converged on r²SCAN+rVV10's own forces, nearly always to 0.04 eV/Å, and to 0.1 unless a doubt says otherwise, by our optimiser, in which a learned potential only chooses the next point. Each energy is then a single point with a search for lower electronic states, magnetic ones included. The values in optB88-vdW, rev-vdW-DF2 and RPBE are such single points on r²SCAN+rVV10's structures, and not those methods' own minima or saddles. RPBE has no dispersion term, so can put a state that dispersion binds, as it does a large adsorbed molecule, far too high.", "form": "Its form is the product of a first reaction on the clean face: scission of its Si–Cl bond. Our rule on r²SCAN+rVV10's rates picked it as the likeliest to last, of the forms that were calculated.", "search": "Molecules were added one at a time, from 501 starts in all, which the potential PET-MAD (PET-MAD-S 1.6, learned from r²SCAN without spin), with D3(BJ) added, relaxed and ranked. The molecules could change their sites, and evenly spaced starts were tried too. The best were also annealed from 450 K with a second learned potential. At each listed coverage DFT took a few steps from the best few of each search, and relaxed the lowest. A lower packing may exist."}, "known_errors": ["This method's transition states missed our check against measurements: r²SCAN+rVV10 put 18 of 19, mostly of small molecules on silicon and metals, lower against the gas than experiments do, and was off by 0.38 eV on average (76% of their mean size, or 3.7 decades in a rate at 250 °C), and rev-vdW-DF2 by 0.30 eV (59%). A second check judged r²SCAN+rVV10's mean errors by pass marks that we fixed beforehand. Its measurements are mostly of small molecules, and its desorptions mostly of weakly bound ones, near 200 K. The 55 free-energy barriers to desorption from metals were 22% off, mostly too high, which passes, but is no better than guessing one value for all (rev-vdW-DF2 was 30% off, mostly too low, and misses). Without Au and Ag r²SCAN+rVV10's error is 32%, which would miss. The 31 on bare oxides and graphite were 18% off, which passes (rev-vdW-DF2 was 29% off, and misses). The 20 prefactors of desorption were 1.5 decades off, mostly too high, which only just passes, but is no better than guessing one value for all. The 16 free-energy barriers to a first reaction on metals were 26% off, mostly too low, which misses (rev-vdW-DF2 was 26% off, mostly too low, and misses). The 14 free-energy barriers to a layer's decomposition on metals were 51% off, mostly too high, which misses, and is no better than guessing one value for all (rev-vdW-DF2 was 50% off, and misses). The worst was four times too high, in a perfect layer that left its fragments no free site, and 3 more layers gave no value. The 10 chances that a precursor reacts at a collision were 4.2 decades off, too high in 8, which misses, and is no better than guessing one value for all (rev-vdW-DF2 was 4.0 decades off, too high in 8, and misses). About half of those references are our estimates from the dose that saturates a face, whereas the calculation is for its best site. The 12 chances that H₂ or CH₄ reacts at a collision with a metal were 1.6 decades off, too high in 12, which passes (rev-vdW-DF2 was 1.0 decades off, too high in 10, and passes). The 43 full layers' densities were 27% off, which misses. On metals the outcome was right for 42 of 43 molecules that react on heating, and 18 of 27 that leave whole, which misses. Another 5 of its slowest cases hadn't ended. No rate was checked for a precursor of Mo, Ru or Hf, on a native oxide, or for any precursor on a layer.", "Of 30 random early layers that were searched again, twice as hard and from another seed, 28 (nine on conductors) were compared in r²SCAN+rVV10, as the other two had since been given another form. The full layer's count changed in 10 (36%), by one molecule in seven and by two in three, so its density is rough. At the same coverage the mean energy of adding moved by 0.05 eV on average (4% of its mean size), either way. The first molecule's moved by over 0.1 eV in five, and by 0.69 eV (32%) at most.", "Every molecule takes one form, that of the first on the clean face, and counts only if it lies about as close to the face as that. Later reactions, such as further bonds to the face or cross-links, are left out, as are the barriers to adding each molecule. The cell holds a whole number of molecules, so the density comes in steps of 0.56 per nm². A real layer has disorder and gaps that so small a cell can't show.", "Energies are electronic ones, extrapolated to no smearing, with no zero-point, thermal or entropy terms and no spin–orbit coupling. They hold for this slab and coverage, and the slab's size wasn't varied for this case.", "These are calculated steps on ideal slabs, and no forecast of whether or where a film grows, even where the methods agree. A rule that we built on such steps called 22 of 50 published cases of selective deposition rightly (44%), where always saying “no selectivity” gets 25."], "doubts": ["Some of these results are doubtful; see the notes after them."], "coverages": {"about": "An energy of adding is the equation's, for each molecule that was added since the row before, and is negative where that is favourable. Heights are those of each molecule's top atom above the clean face's four highest heavy atoms. The hidden share and the widest opening (a circle's diameter) are of the molecules' van der Waals spheres, seen from straight above. The spacing is the mean distance to the nearest molecule's foot. Charges are Bader's, for each molecule's largest fragment. All but the energies are r²SCAN+rVV10's.", "in_order": [{"molecules": 0, "per_nm2": 0.0, "dipole_e_Å": -0.25, "work_function_eV": 2.81}, {"molecules": 1, "per_nm2": 0.6, "energy_of_adding_eV": {"r²SCAN+rVV10": -1.01, "rev-vdW-DF2": -0.68, "optB88-vdW": -0.9, "RPBE": 0.31}, "bonds_to_the_face": {"Si–Ti": {"for_each_molecule": 1.0, "mean_Å": 2.63}}, "heights_Å": [4.9], "spacing_Å": 13.4, "hidden_share": 0.24, "widest_opening_Å": 9.0, "charge_e": -0.41, "dipole_e_Å": -1.13, "work_function_eV": 3.66}, {"molecules": 2, "per_nm2": 1.1, "bonds_to_the_face": {"Si–Ti": {"for_each_molecule": 1.0, "mean_Å": 2.63}}, "heights_Å": [4.9, 4.9], "spacing_Å": 6.4, "hidden_share": 0.48, "widest_opening_Å": 5.0, "charge_e": -0.35, "dipole_e_Å": -1.62, "work_function_eV": 4.15}, {"molecules": 3, "per_nm2": 1.7, "bonds_to_the_face": {"Si–Ti": {"for_each_molecule": 1.0, "mean_Å": 2.63}}, "heights_Å": [4.9, 4.9, 4.9], "spacing_Å": 6.1, "hidden_share": 0.71, "widest_opening_Å": 3.8, "charge_e": -0.31, "dipole_e_Å": -1.85, "work_function_eV": 4.37}, {"molecules": 4, "per_nm2": 2.2, "is": "the full layer", "bonds_to_the_face": {"Si–Ti": {"for_each_molecule": 1.0, "mean_Å": 2.66}}, "heights_Å": [4.8, 4.8, 4.9, 4.9], "spacing_Å": 5.9, "hidden_share": 0.9, "widest_opening_Å": 1.8, "charge_e": -0.25, "dipole_e_Å": -1.99, "work_function_eV": 4.51}, {"molecules": 5, "per_nm2": 2.8, "is": "one more than the full layer", "bonds_to_the_face": {"Si–Ti": {"for_each_molecule": 1.0, "mean_Å": 2.68}}, "heights_Å": [5.0, 5.0, 5.0, 5.0, 5.0], "spacing_Å": 4.9, "hidden_share": 0.97, "widest_opening_Å": 0.9, "charge_e": -0.26, "dipole_e_Å": -2.16, "work_function_eV": 4.67}]}, "full_layer": {"criterion": "By our own criterion the layer is full once further molecules would each gain over 0.5 eV less than the first, on average. That is the least limit that we use.", "molecules": 4, "per_nm2": 2.2, "count_by_each_method_among_the_listed_coverages": {"r²SCAN+rVV10": 4, "rev-vdW-DF2": 4, "optB88-vdW": 4, "RPBE": 2}}, "values": [{"quantity": "the energy of adding the first molecule", "eV": {"r²SCAN+rVV10": -1.01, "rev-vdW-DF2": -0.68, "optB88-vdW": -0.9, "RPBE": 0.31}, "agreement": "The slab's 3 methods with dispersion agree on the sign, and span 0.33 eV, or 33% of r²SCAN+rVV10's value. RPBE, without dispersion, has the opposite sign to r²SCAN+rVV10."}, {"quantity": "the mean energy of adding a molecule, up to the full layer", "eV": {"r²SCAN+rVV10": -0.8, "rev-vdW-DF2": -0.5, "optB88-vdW": -0.76, "RPBE": 1.06}, "agreement": "The slab's 3 methods with dispersion agree on the sign, and span 0.30 eV, or 38% of r²SCAN+rVV10's value. RPBE, without dispersion, has the opposite sign to r²SCAN+rVV10."}], "notes": ["On a 3×3 mesh of k-points, r²SCAN+rVV10 moves the first molecule's energy by -0.08 eV (8%).", "On a 3×3 mesh of k-points, r²SCAN+rVV10 moves the full layer's mean energy by -0.05 eV (6%).", "optB88-vdW's values are less sure, since the program warned of the cell with 1 molecule, the cell with 2 molecules, the cell with 3 molecules, the cell with 4 molecules, the cell with 5 molecules and the layer with a hole (density in vacuum).", "rev-vdW-DF2's values are less sure, since the program warned of the cell with 1 molecule, the cell with 2 molecules, the cell with 3 molecules, the cell with 4 molecules, the cell with 5 molecules and the layer with a hole (density in vacuum).", "RPBE's values are less sure, since the program warned of the cell with 1 molecule, the cell with 2 molecules, the cell with 3 molecules, the cell with 4 molecules, the cell with 5 molecules and the layer with a hole (density in vacuum)."], "structure": {"about": "The full layer as r²SCAN+rVV10 relaxed it, in Å, without the hydrogens on carbon. The vacuum lies along +z.", "cell_in_the_plane": [[13.36, 0.0], [0.0, 13.36]], "molecules": ["Si -0.42 5.95 14.90; C -2.12 5.09 15.03; C -0.42 7.25 16.26; C 0.83 4.59 15.34; Cl 2.93 1.36 14.79", "Si 6.33 5.80 14.91; C 7.54 4.36 15.15; C 4.59 5.02 15.03; C 6.45 6.85 16.47; Cl 9.49 1.39 14.79", "Si 7.16 11.19 14.88; C 8.24 11.10 16.42; C 5.72 9.97 15.11; C 6.39 12.94 14.99; Cl 2.77 8.07 14.80", "Si 13.06 12.63 14.90; C 13.05 13.95 16.23; C 14.42 11.36 15.26; C 11.43 11.67 15.12; Cl 9.48 8.09 14.80"], "atoms_of_the_face_that_they_are_bonded_to": "Ti 0.01 0.02 12.39; Ti 2.68 1.34 12.48; Ti 9.36 1.34 12.47; Ti 0.01 6.69 12.40; Ti 2.68 8.02 12.49; Ti 8.03 10.70 12.41; Ti 6.69 6.69 12.42; Ti 9.36 8.02 12.48"}, "notes_on_the_results": {"doubts": ["The program warned of the cell with 1 molecule (density in vacuum).", "The program warned of the cell with 2 molecules (density in vacuum).", "The program warned of the cell with 3 molecules (density in vacuum).", "The program warned of the cell with 4 molecules (density in vacuum).", "The program warned of the cell with 5 molecules (density in vacuum).", "The program warned of the layer with a hole (density in vacuum)."]}, "run_times": ["search for a layer's packing with the learned potential PET-MAD and D3(BJ), 5 runs (174 to 230 atoms): 521 to 1,561 s each on 32 vCPUs (AMD EPYC).", "r²SCAN+rVV10 relaxation, with the learned potential PET-MAD choosing the steps, 3 runs (160 to 202 atoms): 98 to 376 s each on 16 vCPUs (AMD EPYC).", "r²SCAN+rVV10 single point, with a search for lower electronic states, 8 runs (160 to 230 atoms): 663 to 1,383 s each on 16 vCPUs (AMD EPYC).", "anneals by molecular dynamics, and relaxations with a learned potential, and not DFT, 5 runs (174 to 230 atoms): 103 to 135 s each on one shared H100.", "r²SCAN+rVV10 start of a relaxation, with the learned potential PET-MAD choosing the steps, 25 runs (174 to 230 atoms): 135 to 516 s each on 16 vCPUs (AMD EPYC, Intel Xeon).", "r²SCAN+rVV10 relaxation of a molecule in the DFT code, with the learned potential PET-MAD choosing the steps (14 atoms): 35 s on 8 vCPUs (AMD EPYC).", "r²SCAN+rVV10 single point of a molecule in the DFT code, with a search for lower electronic states (14 atoms): 40 s on 8 vCPUs (AMD EPYC).", "search for a layer's weakest molecule with the learned potential PET-MAD and D3(BJ) (216 atoms): 70 s on 16 vCPUs (AMD EPYC).", "rev-vdW-DF2 single point, with a search for lower electronic states, 7 runs (160 to 230 atoms): 222 to 426 s each on 16 vCPUs (AMD EPYC).", "optB88-vdW single point, with a search for lower electronic states, 7 runs (160 to 230 atoms): 278 to 575 s each on 16 vCPUs (AMD EPYC).", "RPBE single point, with a search for lower electronic states, 7 runs (160 to 230 atoms): 265 to 514 s each on 16 vCPUs (AMD EPYC, Intel Xeon).", "rev-vdW-DF2 single point of a molecule in the DFT code, with a search for lower electronic states (14 atoms): 34 s on 8 vCPUs (AMD EPYC).", "optB88-vdW single point of a molecule in the DFT code, with a search for lower electronic states (14 atoms): 22 s on 8 vCPUs (AMD EPYC).", "RPBE single point of a molecule in the DFT code, with a search for lower electronic states (14 atoms): 22 s on 8 vCPUs (AMD EPYC).", "r²SCAN+rVV10 single point, with a search for lower electronic states, 3 runs (160 to 216 atoms): 649 to 851 s each on 32 vCPUs (AMD EPYC)."]}